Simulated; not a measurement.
{"formula": "Cs2AuCl5", "space_group": "I4mm", "property": "refractive index and optical absorption", "method": {"name": "r²SCAN+rVV10 by independent particles, moved to HSE06's gap, without excitons, local fields, phonons or spin–orbit coupling", "program": "dft", "known_error": "In our tests on 54 crystals with direct gaps over 1.2 eV, it missed the refractive index measured below the gap by 3% on average, while Abbe numbers were about a quarter too high, and absorption near the edge was often only half the measured."}, "notes": ["If p, d or f levels of Au form a band edge, spin–orbit coupling mixes them, which can brighten a weak or forbidden transition, though not one that parity forbids.", "The onsets share the error of HSE06's gap. In our one test on a compound with trivalent Cu, Ag or Au, the mixed-valent AgO, HSE06's gap was a few tenths of an eV narrower than the measured one, though it often overstates other metals' gaps between d levels.", "Coordinates of k are in the reciprocal axes of the conventional cell."], "caution": "The crystal's structure or ground state is in some doubt; see the notes after the results.", "values": {"refractive_index_at_long_wavelengths": 2.0, "electronic_permittivity": 4.0, "refractive_index_at_589_nm": 3.46, "refractive_index_at_589_nm_by_polarisation": {"across c": 3.82, "along c": 2.65}, "birefringence_at_long_wavelengths": 0.33, "birefringence_at_589_nm": 1.164, "abbe_number": null, "onset_of_direct_absorption_at_1_per_μm_eV": 2.06, "onset_above_band_gap_eV": 0.35, "onset_of_direct_absorption_at_10_per_μm_eV": 2.06, "direct_absorption_at_589_nm_per_μm": 34, "efficiency_of_an_ideal_solar_cell_0.5_μm_thick_by_direct_absorption_percent": 14.7}, "structure": {"cell": {"a": 7.099, "c": 10.301}, "sites": [["Cs", "4b", 0, 0.5, 0], ["Au", "2a", 0, 0, 0.241], ["Cl", "2a", 0, 0, 0.9583], ["Cl", "8c", 0.2309, 0.2309, 0.2541]], "relaxed_in": "r²SCAN+rVV10", "starting_structure": "a calculated one from the Alexandria database"}, "ground_state": {"method": "r²SCAN+rVV10", "program": "dft", "energy_above_hull_meV_per_atom": 24, "magnetic_order": "none"}, "notes_on_the_results": {"notes": ["Every transition is moved up by 0.75 eV, which makes the least direct gap 2.06 eV, as in HSE06. The band gap in HSE06 is 1.71 eV, and without phonons nothing is absorbed between the two.", "The transition across r²SCAN+rVV10's least direct gap, at a point near k = (0.27, 0.2, 0), is weak: its Kane energy 2|p|²/m is 0.19 eV, as a mean over polarisations (0.24 across c and 0.09 along c). No transition at that point up to 3.0 eV higher has a mean Kane energy of 1 eV. But absorption is strong just above that gap, so the transition across the least direct gap doesn't describe the edge.", "Up to 9 eV, the mean ε₂, smoothed by 0.1 eV, has 5 peaks, of which the lowest in energy and the most prominent are 5.6 at 2.2 eV, 1.3 at 4.0 eV, 4.7 at 5.2 eV and 1.1 at 6.7 eV.", "Light of 589 nm lies above the direct gap, so the index there is the real part of a complex one, which we haven't tested and which can change fast with the wavelength. The mean index doesn't rise from 656 nm to 486, where it is 2.51 and 1.68, so it has no Abbe number.", "Sunlight (AM1.5G) offers 22.3 mA/cm² above the band gap of 1.71 eV, of which a film 500 nm thick on a mirror, with no reflection at its front, absorbs 11.5 by direct transitions. With only the radiative loss of a perfect absorber with that gap, a film's efficiency would be 14.7%. With so indirect a gap a real film also absorbs with a phonon's help, as silicon does, and could be far more efficient.", "In hindsight, the test on AgO probably shows no error of HSE06's.", "The remaining notes are on the crystal's structure and ground state.", "In our tests on compounds of Rh, Ir, Pd, Pt or Au with oxygen or a halogen, so narrow a gap in r²SCAN+rVV10 was typically 45 to 65% narrower than HSE06's, which may itself be too wide."]}, "run_times": {"this_property": ["HSE06 single point with band energies (8 atoms, 75 k-points, bands at 5 k-points): 40 s on 16 vCPUs (Intel Xeon).", "r²SCAN+rVV10 single point with independent-particle optics (8 atoms, 75 k-points, 82 bands, k·p interpolation between the k-points): 37 s on 4 vCPUs (Intel Xeon).", "r²SCAN+rVV10 single point with independent-particle optics (8 atoms, 75 k-points, 1 k-point for the optics, 14 empty bands): 29 s on 4 vCPUs (Intel Xeon).", "Together these used 15 vCPU-minutes."]}}